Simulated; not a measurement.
{"material": "amorphous SiO₂/largely crystalline HfO₂ with an oxide layer of 50% Ge and 50% Y", "family": "dipole layers between amorphous silica and largely crystalline hafnia", "design": {"dopant": "Y", "codopant": "Ge", "share": 50}, "added_cations_1e14_per_cm2": {"Ge": 3.63, "Y": 3.63}, "method": "Learned potentials made this structure. NEP89 quenched the two films, and PET-MAD relaxed them, and then, with every mass set to 25 u, melted the middle of the stack at 5000 K, held it at 3200 K for 4.5 ps, cooled it to 1400 K in 9 ps and then to 100 K, and relaxed it. r²SCAN at 500 eV (PAW, Γ point, dipole correction) then relaxed it for up to 12 steps, towards 0.12 eV/Å. Atoms tagged 0 stayed where the potentials put them, and those tagged 2 moved as one body. The undoped stacks' and crystalline oxides' values were calculated beforehand in the DFT code, with the same PAW files. A threshold shift is the vacuum step of a blank, which is the same stack with a layer of HfO₂, less this stack's.", "check_against_measurements": "This method missed its check: for six elements, differences between mean shifts were 0.32 V off, where 0.25 was allowed and predicting no change gives 0.44. That supports a large change's direction, and not its size. The other quantities are unchecked. No measured shift was compared for Ge. Measured with Y alone, in other stacks: −0.14 V for 0.1 nm of its oxide, and −0.22 V for 0.7 nm (Zheng et al., IEEE Transactions on Electron Devices, 2022).", "limits": "There is no silicon channel, gate metal or fixed charge, and the layer was put at the interface by hand. The potentials have no explicit long-range electrostatics. PET-MAD's energies favour large dipoles more than r²SCAN's do, so it probably exaggerates differences between layers. The slab's free faces can set its gap. The melt's height is fixed by an assumed volume for each oxide, which the added thickness mostly repeats.", "note": "This is one small glass. Its step scatters from glass to glass by 0.6 to 1.2 V, depending on the layer, so only the mean of many is a prediction. A state's shares are as the DFT code divides it among the atoms, and another division would give other shares.", "zero_of_the_shifts": "The blank only adds HfO₂ to HfO₂, which should shift nothing, yet its vacuum step lies 0.26 ± 0.05 V from that of the stack with no layer, for an unknown cause. So the zero of these shifts is unsure by about that much, and those from the blank were mostly more negative than the measured ones. This layer's mean shift is negative from the blank and positive from the stack with no layer, so the calculation doesn't show which way it moves a threshold.", "threshold_shift_of_all_cells_V": {"mean": -0.162, "standard_error": 0.073, "cells": 127, "mean_from_the_stack_with_no_layer": 0.098}, "r2SCAN": {"vacuum_step_hafnia_less_silica_eV": 0.589, "slab_gap_eV": 3.211, "highest_filled_state_shares": {"O": 0.93, "Si": 0.0, "Hf": 0.07, "Y": 0.0, "Ge": 0.0}, "lowest_empty_state_shares": {"O": 0.59, "Si": 0.07, "Hf": 0.19, "Y": 0.06, "Ge": 0.09}, "threshold_shift_V": -1.043, "largest_force_left_eV_per_angstrom": 0.082, "dopants": {"Ge": {"effective_coordination_number": 3.95, "oxygen_bond_angstrom": 1.746, "share_of_its_oxygens_on_Si": 0.4, "share_of_its_oxygens_on_Hf": 0.53}, "Y": {"effective_coordination_number": 5.33, "oxygen_bond_angstrom": 2.28, "share_of_its_oxygens_on_Si": 0.39, "share_of_its_oxygens_on_Hf": 0.56}}, "Si_O_Si_bridges": 42, "oxygens_on_one_Si": 12, "O_O_bonds": 0}, "structure_from_the_learned_potentials": {"cell_angstrom": [10.5, 10.5, 30.0], "elements": "O O Si Si Si O O O Si O O Si O O Si O Si O Si Si O O O O O Si O Si O O O O Si O Si Si O O Si O O O O Si O O O O O O Si O O Si O O O O O O Si O Si O Si Si O O O Si Si O O O O O O O Hf O O Hf O Hf O Hf Hf O Hf O Hf Hf O O Hf O O O Hf O O O O O O Hf O O Hf O O Hf O O Hf O Hf O Hf O Hf Hf Hf O Hf O Hf O O O Hf O O O O O O O O O Hf O O Hf Y O Y Ge Y O Ge O Ge O O O O Ge O O O O O O O Y", "tags": "1110001110011001101110100001111000000010001001111010111100111110101110002211112111212211122112112221222112211121111121111221221112121211221111121111111111111111111111", "positions_angstrom": [[6.636, 8.813, 10.662], [9.458, 9.839, 11.526], [1.06, 7.033, 11.425], [5.177, 0.056, 7.204], [10.236, 8.836, 7.59], [8.065, 0.122, 8.903], [0.722, 4.16, 12.581], [1.015, 0.461, 10.519], [6.176, 2.26, 10.794], [1.141, 4.42, 7.984], [4.697, 5.555, 6.023], [0.853, 2.695, 11.91], [7.99, 3.72, 13.264], [2.021, 5.082, 5.619], [1.091, 3.98, 6.417], [4.19, 2.397, 16.937], [6.699, 8.173, 12.164], [6.965, 6.523, 7.167], [0.26, 9.596, 10.609], [4.705, 4.255, 9.643], [1.373, 6.24, 10.038], [5.476, 10.496, 8.767], [8.215, 6.867, 9.565], [4.266, 1.364, 6.805], [8.49, 2.088, 7.174], [3.159, 6.142, 6.149], [2.283, 10.496, 5.833], [6.717, 10.203, 9.788], [7.529, 2.987, 10.382], [1.614, 2.81, 10.464], [5.112, 4.961, 11.055], [9.384, 10.019, 6.794], [2.674, 8.983, 6.347], [4.204, 9.258, 6.925], [2.622, 1.268, 6.817], [8.585, 3.684, 6.83], [8.774, 4.814, 8.011], [2.877, 6.382, 7.736], [2.211, 1.359, 10.0], [6.706, 0.15, 6.598], [2.934, 7.616, 5.465], [1.292, 8.655, 7.179], [1.822, 6.557, 12.821], [8.154, 0.487, 7.325], [1.854, 2.555, 6.239], [1.406, 8.583, 11.187], [3.173, 4.509, 9.449], [3.94, 8.112, 16.55], [3.448, 3.418, 12.565], [9.471, 7.399, 7.397], [3.27, 1.749, 12.666], [7.084, 4.106, 6.24], [7.405, 6.697, 12.019], [9.095, 10.014, 13.078], [6.475, 0.712, 11.043], [5.456, 8.152, 13.194], [10.009, 3.853, 5.984], [5.543, 4.683, 8.387], [2.287, 9.92, 14.861], [5.002, 2.661, 9.777], [8.666, 6.368, 11.024], [9.165, 4.869, 10.926], [0.773, 9.618, 15.25], [2.164, 1.002, 8.377], [4.867, 4.186, 12.472], [2.068, 5.464, 8.8], [1.654, 1.707, 12.934], [3.424, 1.096, 11.126], [4.248, 1.19, 13.815], [8.352, 6.4, 8.029], [6.032, 5.204, 6.913], [10.206, 9.215, 9.17], [9.336, 3.291, 22.89], [1.831, 10.151, 22.271], [9.613, 1.97, 20.787], [4.314, 6.967, 18.87], [2.43, 3.213, 18.648], [5.244, 5.112, 13.695], [3.273, 8.552, 22.72], [5.177, 3.557, 19.444], [7.57, 4.496, 20.934], [8.265, 5.136, 19.139], [9.915, 8.635, 24.535], [5.748, 3.583, 21.387], [1.861, 1.556, 24.196], [3.042, 1.515, 22.533], [5.692, 6.636, 17.444], [4.904, 5.652, 21.607], [6.646, 10.1, 18.363], [4.09, 3.333, 22.686], [8.648, 1.372, 22.686], [10.193, 6.664, 16.4], [9.602, 6.463, 18.305], [6.772, 4.707, 23.431], [5.838, 10.497, 21.761], [6.139, 10.35, 15.459], [9.727, 6.985, 22.649], [7.174, 7.698, 24.461], [5.898, 6.571, 23.51], [2.369, 0.471, 17.785], [9.842, 10.126, 22.395], [1.466, 3.507, 22.397], [1.942, 8.603, 24.35], [6.854, 1.937, 21.935], [0.064, 0.235, 16.227], [0.588, 6.878, 24.11], [1.685, 6.767, 22.411], [4.745, 1.438, 20.86], [5.491, 7.318, 20.556], [10.096, 4.795, 20.156], [1.854, 4.982, 24.419], [3.882, 1.725, 19.021], [9.842, 2.215, 11.658], [10.315, 5.329, 14.89], [6.947, 8.507, 15.174], [6.811, 6.575, 19.219], [8.681, 5.195, 22.651], [8.507, 0.245, 18.661], [1.114, 3.221, 20.315], [5.799, 2.803, 12.295], [1.0, 6.168, 19.381], [2.985, 5.128, 22.711], [0.473, 3.34, 24.091], [6.812, 8.454, 17.213], [8.344, 8.494, 23.056], [9.857, 1.374, 24.378], [3.188, 8.625, 18.572], [8.515, 7.227, 15.433], [5.928, 6.819, 15.371], [7.341, 10.288, 23.054], [2.764, 4.068, 16.845], [9.878, 5.165, 24.431], [6.458, 9.331, 20.19], [5.358, 8.343, 22.273], [7.345, 6.959, 21.96], [3.652, 8.548, 20.607], [3.903, 6.718, 23.771], [4.269, 10.476, 22.958], [1.389, 8.039, 19.036], [7.225, 5.159, 17.208], [6.055, 3.333, 17.471], [4.513, 10.191, 18.38], [2.21, 4.988, 20.51], [0.649, 10.224, 23.984], [7.343, 5.083, 14.799], [2.593, 5.163, 14.944], [6.597, 1.618, 14.105], [9.011, 1.8, 19.16], [3.92, 6.987, 14.515], [8.493, 0.86, 13.618], [8.62, 3.431, 11.694], [8.091, 3.178, 18.507], [1.216, 5.171, 13.872], [6.122, 1.491, 18.256], [7.772, 8.963, 13.202], [0.79, 8.18, 16.022], [10.282, 9.415, 13.976], [1.016, 1.397, 17.126], [2.344, 1.685, 20.598], [1.418, 5.541, 17.517], [1.561, 2.646, 16.044], [6.722, 3.106, 15.597], [0.117, 2.168, 18.456], [9.959, 7.094, 11.673], [4.628, 4.944, 16.945], [3.932, 0.236, 15.936]]}, "structure_after_r2SCAN": {"cell_angstrom": [10.5, 10.5, 30.0], "elements": "O O Si Si Si O O O Si O O Si O O Si O Si O Si Si O O O O O Si O Si O O O O Si O Si Si O O Si O O O O Si O O O O O O Si O O Si O O O O O O Si O Si O Si Si O O O Si Si O O O O O O O Hf O O Hf O Hf O Hf Hf O Hf O Hf Hf O O Hf O O O Hf O O O O O O Hf O O Hf O O Hf O O Hf O Hf O Hf O Hf Hf Hf O Hf O Hf O O O Hf O O O O O O O O O Hf O O Hf Y O Y Ge Y O Ge O Ge O O O O Ge O O O O O O O Y", "tags": "1110001110011001101110100001111000000010001001111010111100111110101110002211112111212211122112112221222112211121111121111221221112121211221111121111111111111111111111", "positions_angstrom": [[6.603, 8.802, 10.607], [9.368, 9.862, 11.479], [1.001, 7.07, 11.386], [5.177, 0.056, 7.204], [10.236, 8.836, 7.59], [8.065, 0.122, 8.903], [0.645, 4.157, 12.59], [0.936, 0.501, 10.5], [6.146, 2.256, 10.788], [1.141, 4.42, 7.984], [4.697, 5.555, 6.023], [0.795, 2.704, 11.904], [7.925, 3.712, 13.259], [2.021, 5.082, 5.619], [1.091, 3.98, 6.417], [3.937, 2.424, 16.824], [6.605, 8.186, 12.122], [6.965, 6.523, 7.167], [0.204, 9.626, 10.614], [4.695, 4.233, 9.629], [1.362, 6.268, 10.011], [5.476, 10.496, 8.767], [8.162, 6.871, 9.548], [4.266, 1.364, 6.805], [8.49, 2.088, 7.174], [3.159, 6.142, 6.149], [2.283, 10.496, 5.833], [6.717, 10.206, 9.785], [7.491, 2.991, 10.373], [1.558, 2.832, 10.453], [5.09, 4.939, 11.034], [9.384, 10.019, 6.794], [2.674, 8.983, 6.347], [4.204, 9.258, 6.925], [2.622, 1.268, 6.817], [8.585, 3.684, 6.83], [8.774, 4.814, 8.011], [2.877, 6.382, 7.736], [2.149, 1.38, 9.99], [6.706, 0.15, 6.598], [2.934, 7.616, 5.465], [1.292, 8.655, 7.179], [1.724, 6.574, 12.779], [8.154, 0.487, 7.325], [1.854, 2.555, 6.239], [1.36, 8.621, 11.176], [3.164, 4.495, 9.432], [3.79, 8.055, 16.41], [3.391, 3.405, 12.522], [9.471, 7.399, 7.397], [3.215, 1.74, 12.619], [7.084, 4.106, 6.24], [7.336, 6.715, 12.005], [9.015, 9.988, 13.042], [6.465, 0.71, 11.038], [5.32, 8.183, 13.074], [10.009, 3.853, 5.984], [5.543, 4.683, 8.387], [2.214, 9.849, 14.715], [4.987, 2.638, 9.746], [8.596, 6.386, 11.018], [9.095, 4.89, 10.935], [0.692, 9.597, 15.121], [2.164, 1.002, 8.377], [4.81, 4.168, 12.449], [2.068, 5.464, 8.8], [1.605, 1.696, 12.897], [3.373, 1.097, 11.078], [4.193, 1.156, 13.747], [8.352, 6.4, 8.029], [6.032, 5.204, 6.913], [10.206, 9.215, 9.17], [9.02, 3.266, 22.723], [1.514, 10.126, 22.104], [9.318, 1.938, 20.593], [4.029, 6.963, 18.726], [2.152, 3.219, 18.523], [5.151, 5.114, 13.654], [2.956, 8.527, 22.552], [4.884, 3.564, 19.32], [7.268, 4.464, 20.771], [7.996, 5.14, 19.017], [9.598, 8.61, 24.367], [5.454, 3.573, 21.26], [1.544, 1.532, 24.029], [2.725, 1.49, 22.366], [5.436, 6.639, 17.321], [4.598, 5.645, 21.455], [6.373, 10.115, 18.196], [3.773, 3.308, 22.518], [8.331, 1.347, 22.518], [10.088, 6.723, 16.416], [9.345, 6.508, 18.262], [6.455, 4.683, 23.263], [5.522, 10.474, 21.607], [6.036, 10.38, 15.52], [9.41, 6.96, 22.481], [6.857, 7.673, 24.294], [5.582, 6.547, 23.342], [2.113, 0.527, 17.597], [9.525, 10.102, 22.227], [1.149, 3.482, 22.229], [1.625, 8.578, 24.182], [6.534, 1.913, 21.78], [-0.071, 0.285, 15.96], [0.271, 6.853, 23.942], [1.368, 6.742, 22.244], [4.421, 1.4, 20.71], [5.207, 7.298, 20.403], [9.795, 4.801, 20.096], [1.537, 4.957, 24.252], [3.593, 1.725, 18.89], [9.786, 2.227, 11.638], [10.152, 5.439, 14.837], [6.837, 8.507, 15.163], [6.528, 6.54, 19.096], [8.364, 5.17, 22.483], [8.254, 0.246, 18.396], [0.803, 3.199, 20.156], [5.744, 2.786, 12.28], [0.696, 6.227, 19.411], [2.668, 5.103, 22.543], [0.156, 3.315, 23.923], [6.597, 8.406, 17.158], [8.027, 8.47, 22.889], [9.54, 1.35, 24.21], [2.915, 8.618, 18.435], [8.41, 7.318, 15.435], [5.805, 6.844, 15.254], [7.024, 10.263, 22.886], [2.533, 4.124, 16.785], [9.561, 5.141, 24.264], [6.158, 9.338, 20.012], [5.041, 8.318, 22.105], [7.027, 6.941, 21.79], [3.354, 8.572, 20.433], [3.586, 6.693, 23.604], [3.952, 10.451, 22.79], [1.112, 8.066, 18.911], [6.999, 5.166, 17.088], [5.798, 3.34, 17.374], [4.234, 10.187, 18.181], [1.928, 4.969, 20.38], [0.332, 10.2, 23.816], [7.209, 5.085, 14.778], [2.436, 5.252, 14.915], [6.541, 1.572, 14.094], [8.746, 1.786, 18.956], [3.77, 7.061, 14.42], [8.464, 0.832, 13.633], [8.567, 3.441, 11.7], [7.84, 3.184, 18.343], [1.062, 5.229, 13.854], [5.846, 1.509, 18.182], [7.653, 8.994, 13.153], [0.7, 8.229, 16.007], [10.223, 9.306, 13.845], [0.785, 1.47, 16.922], [2.024, 1.668, 20.435], [1.165, 5.579, 17.512], [1.323, 2.762, 15.885], [6.511, 3.105, 15.506], [-0.159, 2.191, 18.247], [9.899, 7.132, 11.609], [4.41, 4.947, 16.827], [3.777, 0.277, 15.856]]}, "run_times": ["melt and quench of 2 cells with the learned potential PET-MAD, 64 runs (166 atoms): 2,985 to 5,822 s each on 4 vCPUs (AMD EPYC, Intel Xeon).", "r²SCAN relaxation, 128 runs (166 atoms): 103 to 894 s each on 16 vCPUs (AMD EPYC, Intel Xeon).", "HSE06 single point, 4 runs (166 atoms): 470 to 863 s each on 16 vCPUs (AMD EPYC, Intel Xeon)."]}